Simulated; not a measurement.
{"formula": "Y3Ag2Ga9", "space_group": "Immm", "property": "Bader charges", "method": {"name": "r²SCAN, with Bader's analysis of the density", "program": "our DFT code", "known_error": "In our tests on over 100 crystals, our DFT code's and VASP's mean charges of an element differed by 0.01 e in the median, and by about 0.3 e at most, in perchlorates, where our DFT code's match a calculation with all the electrons."}, "notes": ["Sites are numbered by element in the order of the structure's list, and are given only where an element's atoms differ by 0.05 e or more.", "A Bader charge is not an oxidation state: in a salt it's usually smaller, and in an alloy it also counts how the atoms share the space.", "Our own script averages the atoms' charges, and gives any maximum of the density on a bond between two like atoms of a non-metal or metalloid to those atoms.", "Electrons between the atoms, as in an electride, count as an atom's unless the density has a maximum there."], "structure": {"cell": {"a": 4.206, "b": 9.999, "c": 12.57}, "sites": [["Y", "2a", 0, 0, 0], ["Y", "4i", 0, 0, 0.3188], ["Ag", "4h", 0, 0.221, 0.5], ["Ga", "2d", 0.5, 0, 0.5], ["Ga", "8l", 0, 0.275, 0.14], ["Ga", "8l", 0, 0.3752, 0.3341]], "relaxed_in": "r²SCAN", "starting_structure": "a calculated one from the Alexandria database"}, "values": {"mean_charges_e": {"Y": 1.61, "Ag": -0.62, "Ga": -0.4}, "charges_of_unlike_sites_e": {"Ga1": -0.43, "Ga2": -0.28, "Ga3": -0.51}, "mean_basin_volumes_Å3": {"Y": 16.5, "Ag": 20.4, "Ga": 19.3}}, "ground_state": {"method": "r²SCAN", "program": "our DFT code", "energy_above_hull_meV_per_atom": 16, "magnetic_order": "none"}, "run_times": {"this_property": ["Our DFT code, r²SCAN single point with Bader charges (14 atoms, 324 k-points): 17 s on 16 vCPUs (AMD EPYC)."]}}